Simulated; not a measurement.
{"formula": "CaMg30NiO32", "space_group": "P4/mmm", "property": "magnetic ground state among collinear orders", "method": {"name": "r²SCAN+U (U = 2.4 eV on Ni)", "program": "dft", "known_error": "On oxides and halides with a U in our tests, it told rightly whether a magnet has a net moment or is an antiferromagnet in 158 of 184, missed measured ordered moments by 0.3 μB on average, and gave an order to 10 of 11 that really have none. Its competing phases and elements may have used any of our builds. Put on one zero, their energies agreed within 0.13 meV per atom in nine of ten, but about one magnetic run in fifty ended in another state."}, "notes": ["The moments are spins alone, and a site's is that within a sphere whose radius is about 0.4 of its atom's shortest bond.", "A label such as O2 counts that element's sites, in the structure's order.", "In our tests on oxides of divalent Mn or Ni, the gap in r²SCAN with a U was mostly too narrow, by up to 1.8 eV."], "caution": "Some of these results are doubtful; see the notes after them.", "structure": {"cell": {"a": 8.453, "c": 8.453}, "sites": [["Ca", "1a", 0, 0, 0], ["Mg", "1b", 0, 0, 0.5], ["Mg", "1d", 0.5, 0.5, 0.5], ["Mg", "2e", 0, 0.5, 0.5], ["Mg", "2f", 0, 0.5, 0], ["Mg", "4j", 0.2536, 0.2536, 0], ["Mg", "4k", 0.2504, 0.2504, 0.5], ["Mg", "8s", 0.2531, 0, 0.2529], ["Mg", "8t", 0.2509, 0.5, 0.2498], ["Ni", "1c", 0.5, 0.5, 0], ["O", "2g", 0, 0, 0.2626], ["O", "2h", 0.5, 0.5, 0.2516], ["O", "4i", 0, 0.5, 0.252], ["O", "4l", 0.2628, 0, 0], ["O", "4m", 0.2522, 0, 0.5], ["O", "4n", 0.251, 0.5, 0], ["O", "4o", 0.2508, 0.5, 0.5], ["O", "8r", 0.2502, 0.2502, 0.2497]], "relaxed_in": "r²SCAN+U (U = 2.4 eV on Ni)", "starting_structure": "a calculated one from the Materials Project"}, "values": {"magnetic_order": "ferromagnetic", "kind_of_order_is_decided_in_this_method": false, "net_moment_μB_per_formula_unit": 2.0, "magnetisation_T": 0.039, "site_moments_μB": {"Ni": 1.69, "O2": 0.04, "O6": 0.04}}, "ground_state": {"method": "r²SCAN+U", "program": "dft", "energy_above_hull_meV_per_atom": 17}, "notes_on_the_results": {"notes": ["The magnetic order is undecided, since the lowest states are too close to rank with confidence. One of them has opposed spins and no net moment, and the values are for another. The spins lie 8.5 Å or more apart and hardly couple, so they would be paramagnetic at all but the lowest temperatures.", "This is the lowest state found from seven collinear starts. With the full k-points, and relaxed only where that promised a gain, the best other state, in which the share of Ni–Ni pairs that are opposed is all at 8.45 Å, lies within 0.1 meV per Ni of it. The gap depends on the order: in r²SCAN+U and on the same k-points, another state, with opposed spins and no net moment, has a gap that is 0.06 eV wider."]}}